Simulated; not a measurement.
{"formula": "HgSbI3", "space_group": "R-3", "property": "Bader charges", "method": {"name": "r²SCAN+rVV10, with Bader's analysis of the density", "program": "our DFT code", "known_error": "In our tests on over 100 crystals, our DFT code's and VASP's mean charges of an element differed by 0.01 e in the median, and by about 0.3 e at most, in perchlorates, where our DFT code's match a calculation with all the electrons."}, "notes": ["A Bader charge is not an oxidation state: in a salt it's usually smaller, and in an alloy it also counts how the atoms share the space.", "Our own script averages the atoms' charges, and gives any maximum of the density on a bond between two like atoms of a non-metal or metalloid to those atoms.", "The values leave out spin–orbit coupling.", "The remaining notes are on the crystal's structure and ground state.", "The gap of a halide in r²SCAN+rVV10 is typically 25 to 35% too narrow, by our tests.", "With spin–orbit coupling a gap in r²SCAN+rVV10 is usually too narrow, so it needn't be nearer the real one than the gap without."], "caution": "The crystal's structure or ground state is in some doubt; see the notes after the results.", "values": {"mean_charges_e": {"Hg": 0.0, "Sb": 1.03, "I": -0.34}, "mean_basin_volumes_Å3": {"Hg": 43.6, "Sb": 23.1, "I": 46.0}}, "structure": {"cell": {"a": 7.369, "c": 27.7}, "sites": [["Hg", "6c", 0, 0, 0.165], ["Sb", "6c", 0, 0, 0.3341], ["I", "18f", 0.0054, 0.3401, 0.065]], "relaxed_in": "r²SCAN+rVV10", "starting_structure": "a calculated one from the Alexandria database"}, "ground_state": {"method": "r²SCAN+rVV10", "program": "our DFT code", "energy_above_hull_meV_per_atom": 122, "magnetic_order": "none"}, "notes_on_the_results": {"notes": ["The basins leave out 6% of the cell, where the density is under 0.001 electrons per bohr³.", "The remaining notes are on the crystal's structure and ground state.", "The crystal's strongest bonds, judged by their lengths, formed layers before its relaxation, and now form a three-dimensional network."]}, "run_times": {"this_property": ["Our DFT code, r²SCAN+rVV10 single point with Bader charges (10 atoms, 100 k-points): 46 s on 4 vCPUs (Intel Xeon)."]}}